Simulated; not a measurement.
{"step": "CH3CNCH3* → CH3NCCH2* + H*", "face": "RuAl(100)", "about": "Part of a network of reactions for the thermal atomic layer deposition of RuAl on itself. The slab was cut from the crystal at rev-vdW-DF2's lattice (a = 2.993 Å), and is 8.8 Å thick, with its lowest 57% of atoms held and Al outermost. In rev-vdW-DF2 it had the lowest surface energy of 8 endings of 5 low-index faces that aren't polar, each in its smallest cell, at chemical potentials midway between those of the film's equilibria with its two neighbouring solids. In rev-vdW-DF2's tests of this slab with Cl, CO and an adatom, a finer k-mesh than the energies' moved an energy of adsorption by up to 0.02 eV (0.9%), a wider cell (where the site was the same) by 0.02 eV (0.9%), and more held layers by 0.02 eV (1.2%), where the percentages are of those energies' mean size.", "method": "Plane-wave PAW DFT in our DFT code. rev-vdW-DF2 made the structures and vibrations, from starts that learned potentials proposed, and r²SCAN+rVV10, optB88-vdW and RPBE are single points on those structures. optB88-vdW is close kin to rev-vdW-DF2, so their agreement shows little, and RPBE has no dispersion, so it binds large fragments too weakly. A star marks what is adsorbed. Each fragment is alone in its cell on a clean face, where a film that grows is crowded and rough. Energies are electronic, with no zero-point energy unless they say so. The slab is Al48Ru36, with its lowest 48 atoms held, in a cell of 1.07 nm² by 25 Å, with a dipole correction. Its k-mesh is 2×2 shifted for structures and 3×3 for energies, which are extrapolated from a Gaussian smearing of 0.2 eV. Each energy had a search for lower electronic states. rev-vdW-DF2's also tested for a magnet, and the other methods have spin only where it found one. Wavenumbers are with the slab held still, so by the reduced mass the stretch of a bond to one of its atoms is too low, by up to about half where that atom is much the lighter. Reactants and products are each at their lowest found, and apart, from runs that aren't among those timed here. Atoms count as bonded within 1.22 times the sum of their covalent radii plus 0.1 Å, and hollows of different stacking aren't told apart.", "search": "The learned potential PET-MAD began 18 scans and 40 guesses with the bonds half made, and refined the lowest, which it also tried at 24 other places. Another learned potential climbed from 32 copies of the lowest tops. DFT tried 1 of the lowest paths, and a lower one may exist. Moves between sites and conformers are taken to be faster than the step. One calculator jumped between all these structures, which is the likely cause of any warning on its trajectory's energy.", "known_errors": ["Against 15 barriers of small molecules on Ru, Rh, Ir and NiAl, derived from measurements (three are those of functionals that match molecular beams, one of them RPBE), the mean absolute error was 0.41 eV (46% of the mean size) in rev-vdW-DF2, 0.50 (55%) in r²SCAN+rVV10, 0.35 (39%) in optB88-vdW and 0.16 (18%) in RPBE. On average rev-vdW-DF2 put the 7 from the gas 0.56 eV (77%) too low, the 5 splittings on the surface 0.29 eV (31%) too low and the 3 recombinations 0.28 eV (22%) too high. In rev-vdW-DF2, 29 differences between them of over 0.2 eV (0.87 on average) were 58% off, and 86% had the right sign. So rev-vdW-DF2 missed our pass mark (0.2 eV and 25%, with differences under 50% off and 85% right in sign). RPBE met it. Trends between faces are barely tested. No measured case had a halogen, a precursor or a large ligand, or was on Mo or a silicide.", "A random 162 steps were searched again on PET-MAD alone, about three times as hard and from another seed. In rev-vdW-DF2 its top was over 0.1 eV lower (about 14% of a typical barrier) in 24, and that much higher in 11. Only 10 of the lower ones were converged saddles that lead to the products, and those were at most 0.5 eV lower.", "As a test of the program alone, VASP made r²SCAN+rVV10 single points on the same structures for 1099 steps of smaller fragments without spin. Its barriers differed from our DFT code's by a mean 0.004 eV (0.6% of their mean size), and by at most 0.03."], "outcome": "The top is a saddle that was converged on DFT's forces, with a negative curvature along its mode. DFT relaxations from its two sides gave the structures before and after it. Those could stop at 0.05 eV/Å, so either may be a shelf and no true minimum.", "top_above_the_reactants_eV": {"rev-vdW-DF2": 1.38, "r²SCAN+rVV10": 1.6, "optB88-vdW": 1.36, "RPBE": 1.54, "range": "0.24 eV, 16% of their mean size (0.24 eV without RPBE)"}, "reaction_energy_eV": {"rev-vdW-DF2": 0.2, "r²SCAN+rVV10": 0.39, "optB88-vdW": 0.14, "RPBE": 0.36, "range": "0.25 eV, 92% of their mean size (0.25 eV without RPBE)", "signs": "agree"}, "rates": {"about": "By transition-state theory, at kT/h over the highest in free energy of the top and the two sides, with no tunnelling, diffusion or count of equivalent paths. Where two fragments meet, a constant is per site, and is to be multiplied by both coverages. The adsorbate's atoms vibrate harmonically on a rigid slab, with imaginary modes and those under 50 cm⁻¹ raised to that, which understates the entropy of what is loosely bound.", "°C": [200, 300, 400], "forward": {"rev-vdW-DF2_zero_point_change_to_the_top_eV": -0.19, "rev-vdW-DF2_prefactor_over_the_top_at_300_°C_per_s": "9.7e+11", "log10_rate_constant_per_s": {"rev-vdW-DF2": [-0.8, 1.5, 3.1], "r²SCAN+rVV10": [-3.1, -0.4, 1.5], "optB88-vdW": [-0.5, 1.7, 3.3], "RPBE": [-2.4, 0.1, 1.9], "range": [2.6, 2.1, 1.8], "range_without_RPBE": [2.6, 2.1, 1.8]}}, "backward": {"rev-vdW-DF2_zero_point_change_to_the_top_eV": -0.06, "rev-vdW-DF2_prefactor_over_the_top_at_300_°C_per_s": "1.7e+13", "log10_rate_constant_per_s": {"rev-vdW-DF2": [1.2, 3.4, 4.9], "r²SCAN+rVV10": [0.8, 3.1, 4.6], "optB88-vdW": [0.8, 3.0, 4.6], "RPBE": [1.2, 3.3, 4.9], "range": [0.4, 0.4, 0.3], "range_without_RPBE": [0.4, 0.4, 0.3]}}}, "in_rev-vdW-DF2": {"apart": {"CH3CNCH3*": "C to 1 Al; N to 1 Al", "CH3NCCH2*": "C to 1 Al (×2); N to 1 Al", "H*": "H to 1 Al"}, "along_the_path": {"before": {"eV_against_the_top_on_the_structures_mesh": -1.36, "parting_C1–H2_Å": 1.11, "bonded": "C to 1 Al; N to 1 Al"}, "top": {"eV_against_the_top_on_the_structures_mesh": 0.0, "parting_C1–H2_Å": 1.73, "bonded": "H to 1 Al; C to 1 Al; N to 1 Al"}, "after": {"eV_against_the_top_on_the_structures_mesh": -1.07, "parting_C1–H2_Å": 5.1, "bonded": "C to 1 Al (×2); H to 1 Al; N to 1 Al"}}, "at_the_top": {"bonds_to_the_slab_Å": {"H2–Al(s)": [1.77], "C5–Al(s)": [2.04], "N6–Al(s)": [1.93]}, "own_bonds_Å": {"C1–C5": 1.4, "C5–N6": 1.36, "N6–C7": 1.46}, "bader_charge_e": -1.68, "bader_charges_e": {"C1": -0.09, "C5": -0.1, "N6": -1.35, "C7": 0.32}, "work_function_eV": {"clean": 3.36, "with_it": 3.58}, "largest_move_of_a_slab_atom_Å": 0.19, "wavenumbers_cm-1": "943i 77 138 161 180 248 258 285 372 483 486 660 765 863 929 1028 1060 1086 1146 1211 1335 1396 1423 1439 1455 2881 2947 2997 3011 3094", "structure_Å": "C1 0.00 0.00 2.91; H2 -0.81 -1.15 1.91; H3 -0.88 0.64 2.99; H4 0.16 -0.68 3.76; C5 1.00 0.34 2.00; N6 2.21 -0.30 1.96; C7 2.63 -1.12 3.09; H8 2.55 -0.56 4.04; H9 3.68 -1.42 2.95; H10 2.02 -2.04 3.19; Al(s) -1.16 -1.36 0.18; Al(s) 0.51 1.15 0.19; Al(s) 2.92 -0.47 0.17"}}, "run_times": ["a search for a fragment's poses with the learned potential PET-MAD (94 atoms): 449 s on 16 vCPUs (AMD EPYC).", "a search for a step's saddles with the learned potential PET-MAD (94 atoms): 677 s on 16 vCPUs (AMD EPYC).", "rev-vdW-DF2 search for a saddle and its ends in our DFT code, with the learned potential PET-MAD choosing the steps (94 atoms): 409 s on 16 vCPUs (AMD EPYC).", "rev-vdW-DF2 relaxation of a slab in our DFT code (84 atoms): 28 s on 16 vCPUs (AMD EPYC).", "rev-vdW-DF2 single point on a slab in our DFT code, with a search for lower electronic states, 3 runs (84 to 94 atoms): 19 to 425 s each on 16 vCPUs (AMD EPYC).", "r²SCAN+rVV10 single point on a slab in our DFT code, with a search for lower electronic states, 2 runs (84 to 94 atoms): 89 to 197 s each on 16 vCPUs (AMD EPYC).", "optB88-vdW single point on a slab in our DFT code, with a search for lower electronic states, 2 runs (84 to 94 atoms): 42 to 193 s each on 16 vCPUs (AMD EPYC, Intel Xeon).", "RPBE single point on a slab in our DFT code, with a search for lower electronic states, 2 runs (84 to 94 atoms): 21 to 34 s each on 16 vCPUs (AMD EPYC).", "searches for saddles and their ends with a learned potential, and not DFT (94 atoms): 7 s on one shared H100.", "rev-vdW-DF2 force constants of an adsorbate by finite differences in our DFT code, 2 runs (94 atoms): 371 to 755 s each on 16 vCPUs (AMD EPYC)."]}